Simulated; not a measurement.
{"formula": "Hf5MnSb2", "space_group": "I4/mcm", "property": "orbital make-up of the electronic states", "method": {"name": "r²SCAN, with Löwdin's projections of the states", "program": "our DFT code", "known_error": "In our tests on 61 crystals, our DFT code and VASP agreed within 0.05 eV on a centre and 1 point on a share nine times in ten, but another choice of orbitals often changes a share by 10 to 60% of itself, and typically moves a centre by 0.1 eV, or by 0.3 for an early metal's d and 0.7 for a metal's p."}, "notes": ["Our DFT code projects the states on free atoms' orbitals, made orthogonal by Löwdin's method, and our own script averages over energy, so counts and shares are approximate.", "A shell's centre is the mean energy of the middle 80% of its filled states, over all its element's atoms, and its marks are the means around their 10% and 90% points. Its count includes its share of the bonds, so a formally empty shell has one too.", "Energies are from the Fermi level, and states are counted down to −12 eV, or −17 for Hf 5d, Sb 5s and Sb 5p. A shell may have gaps between its marks, so its centre is a mean and needn't be a level. Weight in a distant band can pull a mark far out, and the centre too.", "Densities of states are of both spins, and are converged to about 5%, except beside narrow peaks and in dips. Those at the Fermi level are averaged over about 0.1 eV, so beside a steep edge they take in its tail.", "The rest of the states lies in shells that aren't named, such as most elements' outer s, or in no orbital, as between the atoms. Most metals' empty p shells aren't projected on, so their neighbours' counts and shares take in part of that weight.", "These states are calculated without spin–orbit coupling, which would split Hf 5d and Sb 5p.", "The remaining notes are on the crystal's structure and ground state.", "r²SCAN can give a metal moments that are too large, or that the real one lacks, and can choose the wrong order."], "caution": "The crystal's structure or ground state is in some doubt; see the notes after the results.", "structure": {"cell": {"a": 10.957, "c": 5.512}, "sites": [["Hf", "4b", 0, 0.5, 0.25], ["Hf", "16k", 0.0733, 0.2054, 0], ["Mn", "4a", 0, 0, 0.25], ["Sb", "8h", 0.1634, 0.6634, 0]], "relaxed_in": "r²SCAN", "starting_structure": "a calculated one from the Materials Project"}, "values": {"filled_shells": {"Hf 5d": {"electrons_per_atom": 3.2, "centre_eV": -2.01, "lower_mark_eV": -5.5, "upper_mark_eV": -0.4}, "Mn 3d": {"electrons_per_atom": 5.7, "centre_eV": -2.33, "lower_mark_eV": -3.4, "upper_mark_eV": -0.9}, "Sb 5s": {"electrons_per_atom": 1.4, "centre_eV": -10.61, "lower_mark_eV": -11.4, "upper_mark_eV": -7.7}, "Sb 5p": {"electrons_per_atom": 3.6, "centre_eV": -4.0, "lower_mark_eV": -5.8, "upper_mark_eV": -1.9}}, "states_at_the_fermi_level_per_eV_per_atom": 0.75, "mean_states_per_eV_per_atom_in_ranges_from_the_fermi_level": {"−1.5 to 0 eV": 0.87, "−0.3 to 0 eV": 0.73, "0 to 0.3 eV": 0.78, "0 to 1.5 eV": 0.74}, "shares_at_the_fermi_level_percent": {"Hf 5d": 74, "Mn 3d": 12, "Sb 5p": 3, "Sb 5s": 1, "the rest": 10}, "states_at_the_fermi_level_per_eV_per_atom_of_its_element": {"Hf 5d": 0.89, "Mn 3d": 0.7, "Sb 5s": 0.016, "Sb 5p": 0.097}}, "ground_state": {"method": "r²SCAN", "program": "our DFT code", "energy_above_hull_meV_per_atom": 5, "magnetic_order": "ferromagnetic", "kind_of_order_is_decided_in_this_method": false}, "notes_on_the_results": {"notes": ["Within 1.5 eV of the Fermi level the density of states, per eV and atom and averaged over about 0.1 eV, is highest (1.12) at −1.05 eV. Within 1.5 eV of the Fermi level it is lowest (0.43) at +0.65 eV.", "The remaining notes are on the crystal's structure and ground state.", "The magnetic order is undecided, since the lowest states are too close to rank with confidence."]}, "run_times": {"this_property": ["Our DFT code, r²SCAN single point with density of states (16 atoms, 7×7×7 k-mesh, 13×13×13 k-mesh for the density of states, spin-polarised): 3.1 min on 16 vCPUs (AMD EPYC)."]}}